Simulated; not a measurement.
{"formula": "Y2Co2Ni15", "space_group": "R-3m", "property": "Bader charges", "method": {"name": "r²SCAN, with Bader's analysis of the density", "program": "our DFT code", "known_error": "In our tests on over 100 crystals, our DFT code's and VASP's mean charges of an element differed by 0.01 e in the median, and by about 0.3 e at most, in perchlorates, where our DFT code's match a calculation with all the electrons."}, "notes": ["Sites are numbered by element in the order of the structure's list, and are given only where an element's atoms differ by 0.05 e or more.", "A Bader charge is not an oxidation state: in a salt it's usually smaller, and in an alloy it also counts how the atoms share the space.", "Our own script averages the atoms' charges, and gives any maximum of the density on a bond between two like atoms of a non-metal or metalloid to those atoms.", "Electrons between the atoms, as in an electride, count as an atom's unless the density has a maximum there.", "The remaining notes are on the crystal's structure and ground state.", "r²SCAN puts the magnetic metals Cr, Fe and Co too low in energy beside many of their compounds, so one that has been made can seem unstable, most of all where that element is among its competing phases.", "r²SCAN can give a metal moments that are too large, or that the real one lacks, and can choose the wrong order."], "structure": {"cell": {"a": 8.219, "c": 11.98}, "sites": [["Y", "6c", 0, 0, 0.3412], ["Co", "6c", 0, 0, 0.0956], ["Ni", "9d", 0.5, 0, 0.5], ["Ni", "18f", 0.2937, 0, 0], ["Ni", "18h", 0.1657, 0.8343, 0.1775]], "relaxed_in": "r²SCAN", "starting_structure": "a calculated one from the Alexandria database"}, "values": {"mean_charges_e": {"Y": 1.76, "Co": 0.15, "Ni": -0.25}, "charges_of_unlike_sites_e": {"Ni1": -0.23, "Ni2": -0.22, "Ni3": -0.3}, "mean_basin_volumes_Å3": {"Y": 13.9, "Co": 11.4, "Ni": 12.2}}, "ground_state": {"method": "r²SCAN", "program": "our DFT code", "energy_above_hull_meV_per_atom": 29, "magnetic_order": "ferromagnetic"}, "run_times": {"this_property": ["Our DFT code, r²SCAN single point with Bader charges (19 atoms, 500 k-points, spin-polarised): 3.0 min on 16 vCPUs (Intel Xeon)."]}}